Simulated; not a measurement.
{"formula": "Sr2TmRuO6", "space_group": "P2_1/c", "property": "refractive index and optical absorption", "method": {"name": "r²SCAN by independent particles, moved to HSE06's gap, without excitons, local fields, phonons or spin–orbit coupling", "program": "our DFT code", "known_error": "We have no test on magnets or with 4f electrons held in the core, and in our tests on 54 other crystals with direct gaps over 1.2 eV, it missed the refractive index measured below the gap by 3% on average."}, "notes": ["The onsets share the error of HSE06's gap. In our one test on a magnet of a 4d or 5d metal HSE06's gap was about 2 eV wider than the measured one, and in 44 magnetic insulators of 3d metals it missed by 0.7 eV on average.", "Coordinates of k are in the reciprocal axes of the conventional cell.", "The remaining notes are on the crystal's structure and ground state.", "Tm is calculated as trivalent, with its 4f electrons held in the core, so their moment and levels are left out. Its PAW file is pslibrary's, regenerated with an added f projector that was set by agreement with VASP.", "Tm's empty 4f level may really lie below the conduction band, and narrow the gap.", "r²SCAN can choose the wrong magnetic order, or give one to a crystal that really has none."], "caution": "Some of these results are doubtful; see the notes after them.", "values": {"refractive_index_at_long_wavelengths": 2.22, "electronic_permittivity": 4.92, "refractive_index_at_589_nm": 2.36, "refractive_index_at_589_nm_by_polarisation": {"at 10° from a": 2.34, "along b": 2.35, "nearly perpendicular to the ab plane": 2.4}, "birefringence_at_long_wavelengths": 0.026, "birefringence_at_589_nm": 0.051, "abbe_number": null, "onset_of_direct_absorption_at_1_per_μm_eV": 2.87, "onset_above_band_gap_eV": 0.54, "onset_of_direct_absorption_at_10_per_μm_eV": 3.05, "direct_absorption_at_589_nm_per_μm": 0, "efficiency_of_an_ideal_solar_cell_0.5_μm_thick_by_direct_absorption_percent": 5.9}, "structure": {"cell": {"a": 5.738, "b": 5.754, "c": 9.916, "beta": 125.09}, "sites": [["Sr", "4e", 0.2568, 0.0283, 0.7508], ["Tm", "2a", 0, 0, 0], ["Ru", "2d", 0.5, 0, 0.5], ["O", "4e", 0.1979, 0.0135, 0.2642], ["O", "4e", 0.2677, 0.7055, 0.0346], ["O", "4e", 0.3321, 0.2313, 0.0355]], "relaxed_in": "r²SCAN", "starting_structure": "a calculated one from the Materials Project"}, "ground_state": {"method": "r²SCAN", "program": "our DFT code", "energy_above_hull_meV_per_atom": 0, "magnetic_order_without_4f_moments": "antiferromagnetic"}, "notes_on_the_results": {"notes": ["Every transition is moved up by 1.26 eV, which makes the least direct gap 2.50 eV, as in HSE06. The band gap in HSE06 is 2.33 eV, and without phonons nothing is absorbed between the two.", "The transition across r²SCAN's least direct gap, at the zone-boundary point k = (0, 0, 0.5), is weak: its Kane energy 2|p|²/m is 0.02 eV, as a mean over polarisations. No transition at that point up to 3.0 eV higher has a mean Kane energy of 1 eV.", "Direct absorption that is under 1 per μm, but can still matter in a thick piece, begins at the least direct gap of 2.50 eV.", "Some polarisation reaches 1 per μm at 2.84 eV, and at 2.96 eV all of them do, a spread of 0.12 eV. The first polarisation lies at 7° from c and the last perpendicular to the bc plane, 81° apart.", "Up to 10 eV, the mean ε₂, smoothed, has peaks of 5.0 at 3.2 eV, 6.7 at 4.4 eV, 4.0 at 6.8 eV and 5.7 at 9.0 eV.", "The mean index rises by 0.1697 from 656 to 486 nm, for an Abbe number of 8.0, which doesn't count, since the crystal absorbs at or near those wavelengths.", "Sunlight (AM1.5G) offers 8.5 mA/cm² above the band gap of 2.33 eV, of which a film 500 nm thick on a mirror, with no reflection at its front, absorbs 3.2 by direct transitions. With only the radiative loss of a perfect absorber with that gap, a film's efficiency would be 5.9%. That is as uncertain as the absorption near the edge.", "The shift exceeds the gap that it corrects, so the strength of the absorption near the edge is uncertain. Where that absorption is strong, the index is uncertain too, even at long wavelengths. In a magnet one shift for all transitions is crude, and those within an ion's own shell, which colour many such crystals, are missing. The 4f electrons of Tm are held in the core, so every transition from or to them is missing, and the real crystal can absorb light below these onsets.", "The remaining notes are on the crystal's structure and ground state.", "Without a U, the gap in r²SCAN of a compound with moments on an open d shell can be several times too narrow.", "The ground state leaves out spin–orbit coupling, which is strong on Ru, and can change or remove the moments, and with them the order and any gap."]}, "run_times": {"this_property": ["Our DFT code, HSE06 single point with band energies (20 atoms, 36 k-points, bands at 8 k-points, spin-polarised): 10 min on 16 vCPUs (AMD EPYC).", "Our DFT code, r²SCAN single point with independent-particle optics, 2 runs (20 atoms, 150 k-points, spin-polarised): 39 s (1 k-point for the optics, 66 empty bands) and 16 min (99 empty bands) on 16 vCPUs (AMD EPYC).", "Together these used 7.0 vCPU-hours."]}}